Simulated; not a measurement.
{"material": "amorphous BYO₃ on GaN", "family": "amorphous insulators on GaN and silicon carbide", "design": {"channel": "GaN", "host": "Y", "guest": "B", "share": 0.5, "nitrogen": 0}, "what": "band alignment of amorphous BYO₃ on GaN(0001)", "method": "The line-up is the mean of 10 stacks in r²SCAN, and the insulator's edges are the median of 6 vibrating cells in dielectric-dependent PBE0. All were quenched with the learned potential PET-MAD. The channel's edges are HSE06's, with spin–orbit coupling. The code is our DFT code, but for the channel's lattice and spin–orbit shift and the permittivity, which are VASP's. The interfaces are abrupt, with no interlayer. A stack has a gap if r²SCAN gives it over 0.3 eV at its one k-point. The others are averaged in, and the barriers are unsound if they are the majority. The optical permittivity is from r²SCAN in VASP.", "check_against_measurements": {"summary": "Barriers for holes were compared with 18 photoemission values from three groups, mostly of simple oxides on GaN. A change of insulator within one group's values was 0.63 eV off, against 1.03 eV for predicting no change, but among the metal oxides alone it was hardly better than predicting no change. Barriers for electrons failed the same check (1.6 eV off, no better than no change), and oxynitrides, the interface's own dipole and the other properties are unchecked.", "properties": {"barrier for holes": {"bar": "missed, with an error in a change of 0.63 eV, where 0.5 was allowed and predicting no change gives 1.03", "least_change_taken_as_resolved": "0.65 eV"}}, "failed": {"barrier for electrons": "an error in a change of 1.63 eV, against a bar of 0.50 and 1.60 for predicting no change"}}, "known_limit": "Against 12 measured cases on GaN and SiC, ten of this method's conduction edges were within about 0.8 eV, as often high as low. MgO's was about 3 eV too low, and that of an oxide of Al and Ti 1.5 eV too high. So a change in the barrier for electrons between insulators was no better than predicting none.", "caveats": ["By our own rule, a cell is partly crystallised if its cations' strongest Bragg peak is over half a perfect crystal's. Glassy ones have 0.15 to 0.4 of it, and some lie between.", "The hybrid's gaps of these glasses can miss those of real films by about 2 eV either way. Silica's is 9.9 eV against a measured 8.9 (Afanas'ev and Stesmans, 2000), and MgO's barriers on GaN are 2.3 eV for holes and 0.1 for electrons, against a measured 1.2 and 2.8 (Supardan and colleagues, 2019)."], "percent_of_stacks_with_a_gap": 100.0, "channel_gap_ev": 3.154, "values": {"electron_barrier_ev": 2.7, "hole_barrier_ev": 1.342, "insulator_gap_ev": 7.197, "density_g_cm3": 3.868, "optical_permittivity": 3.096}, "standard_errors_of_sampling": {"electron_barrier_ev": 0.084, "hole_barrier_ev": 0.089, "insulator_gap_ev": 0.102, "density_g_cm3": 0.051, "optical_permittivity": 0.046}, "partly_crystallised_but_counted_with_the_rest": {"stacks": "0 of 10", "cells_of_the_glass": "0 of 6"}, "definitions": "The barrier for holes is the channel's valence edge less the insulator's, and that for electrons is the insulator's conduction edge less the channel's. By our own rule, the glass's valence edge passes over one filled level for every 20 anions, which in oxides usually puts it 0.2 to 0.7 eV under the highest, and with nitrogen can put it further. Its conduction edge passes over up to as many empty levels that are spread over fewer than ten atoms.", "run_times": ["r²SCAN and HSE06 on the channel's crystal in our DFT code (4 atoms): 11 s on 16 vCPUs (Intel Xeon).", "melt, quench and vibrations of the glass with PET-MAD, 6 runs (110 atoms): 955 to 2,350 s each on 4 vCPUs (AMD EPYC, Intel Xeon).", "r²SCAN relaxation of the glass in our DFT code, 6 runs (110 atoms): 108 to 601 s each on 16 vCPUs (AMD EPYC, Intel Xeon).", "levels of the glass in our DFT code, once with HSE06 and twice with dielectric-dependent PBE0, 6 runs (110 atoms): 161 to 484 s each on 16 vCPUs (AMD EPYC, Intel Xeon).", "melt and quench of the insulator on the channel with PET-MAD, 10 runs (297 atoms): 706 to 1,628 s each on 16 vCPUs (AMD EPYC, Intel Xeon).", "r²SCAN relaxation of the stack in our DFT code, 10 runs (387 atoms): 352 to 535 s each on 16 vCPUs (AMD EPYC, Intel Xeon)."]}